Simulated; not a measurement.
{"formula": "DyZn12", "space_group": "I4/mmm", "property": "optical response and colour of a metal", "method": {"name": "r²SCAN", "program": "our DFT code", "known_error": "In our tests on 21 metals, its reflectance near 633 nm missed the measured one by 4 percentage points in the median, but by 19 to 28 in copper, TiN and AuAl₂, and in an earlier test by 38 in VN."}, "notes": ["The spectrum is that of independent particles, without local fields or spin–orbit coupling. The free electrons' damping isn't calculated, but taken as 0.1 eV. The transitions between bands are smeared by 0.1 eV, and their lifetimes, which would smooth peaks and dips, are left out.", "A reflectance is a flat surface's at normal incidence, and the colour is that of its mirror reflection in daylight. They and ε are means over polarisations. The film is free-standing and has that mean ε, and the sunlight is AM1.5G. The sphere is far smaller than the wavelength, and a value for a range is a mean over photon energy. The dip is the lowest clear local minimum from 390 to 750 nm, and its place is only rough.", "The 4f electrons of Dy are held in the core, so every transition from or to them is missing.", "The lowest plasmon is taken as the first energy at which ε₁ rises through zero with an ε₂ under 2, or under 5 if that zero is sharp. The strongest peak of energy loss can lie far higher. Over 8 eV ε₁ often grazes zero, so the plasmon can be many eV wide, and another zero could have counted. Its energy hasn't been tested against measurement.", "The remaining notes are on the crystal's structure and ground state.", "Dy is calculated as trivalent, with its 4f electrons held in the core, so their moment and levels are left out. Its PAW file is pslibrary's, regenerated with an added f projector that was set by agreement with VASP."], "structure": {"cell": {"a": 8.745, "c": 5.115}, "sites": [["Dy", "2a", 0, 0, 0], ["Zn", "8f", 0.25, 0.25, 0.25], ["Zn", "8i", 0.3544, 0, 0], ["Zn", "8j", 0.2823, 0.5, 0]], "relaxed_in": "r²SCAN", "starting_structure": "a calculated one from the Materials Project"}, "values": {"unscreened_plasma_energy_of_free_electrons_eV": 5.91, "least_unscreened_plasma_energy_over_polarisations_eV": 5.13, "polarisation_of_plasmon_and_onset": "along c", "lowest_plasmon_eV": 12.38, "interband_onset_eV": null, "reflectance_percent": {"450 nm": 71, "550 nm": 66, "633 nm": 60, "650 nm": 60}, "permittivity_at_633_nm": {"ε1": 3.9, "ε2": 34}, "dip_in_reflectance": {"wavelength_nm": 660, "reflectance_percent": 60}, "interband_ε2": {"0.5 eV": 59, "0.75 eV": 53, "1 eV": 45, "1.25 eV": 32, "1.5 eV": 30, "2 eV": 35, "3 eV": 19, "5 eV": 4.7}, "colour_CIELAB": {"L*": 85, "a*": -2, "b*": -4, "C*": 5}, "sunlight_absorbed_by_an_opaque_piece_percent": 32, "daylight_through_a_10_nm_film_percent": 10, "width_of_hyperbolic_range_eV": 0.0, "absorption_of_a_small_sphere_in_water_um2_per_um3": {"400 to 700 nm": 8.0, "700 to 1350 nm": 3.9}, "mean_interband_ε2_from_800_to_2500_nm": 43}, "ground_state": {"method": "r²SCAN", "program": "our DFT code", "energy_above_hull_meV_per_atom": 0, "magnetic_order_without_4f_moments": "none"}, "notes_on_the_results": {"notes": ["The free electrons' plasma energy is 5.91 eV (5.1 across c and 7.2 along c). The plasmon is given for light polarised along c, where the crystal conducts best. That polarisation's ε₁ first rises through zero at 2.01 eV, but with an ε₂ of 25 that is too damped to count as a plasmon. The lowest zero that is sharp, or has little loss, is the plasmon at 12.38 eV.", "Up to 8 eV, the mean ε₂ of the transitions between bands has a local peak of 39 at 2.2 eV. For light polarised along c, the ε₂ of the transitions between bands is already over 1 at 0.3 eV, the lowest energy that is looked at, so no onset is given. A clear window, in which it stays under 1 just above the plasmon, is looked for only where the plasmon lies under 5 eV.", "At 633 nm, by axis, ε is 6.5 + 39i across c and −1.5 + 24i along c. Depending on the polarisation, it reflects 62% across c and 58% along c, a contrast of 4 points.", "The absorption of a small sphere of it in water has no strong, clear peak between 0.5 and 5 eV, but rises to 63 μm² per μm³ by 5 eV. The sphere's plasmon needs ε₁ near −3.5 and a small ε₂.", "From 1.44 eV to 2.01 eV, ε₁ is negative for one polarisation and positive for another, and that is the widest of several such stretches. But to count as hyperbolic it has to be larger in size than ε₂ in both, and no such range is 0.05 eV wide. Within that stretch it comes nearest at 1.85 eV, where ε is 5.9 + 34i across c and −4.4 + 24i along c."]}, "run_times": {"this_property": ["Our DFT code, r²SCAN single point with independent-particle optics (13 atoms, 320 k-points, 65 empty bands): 33 min on 4 vCPUs (AMD EPYC)."]}}